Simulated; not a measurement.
{"formula": "Ba2CuGa3Ge4", "space_group": "P-4m2", "property": "relaxed structure and formation energy", "method": {"name": "r²SCAN", "program": "dft", "known_error": "On alloys and other crystals with few anions or none in our tests, it missed measured formation enthalpies by 0.05 eV per atom and volumes by 1.5% on average. Its competing phases and elements may have used any of our builds. Put on one zero, their energies agreed within 0.13 meV per atom in nine of ten, but about one magnetic run in fifty ended in another state."}, "notes": ["A learned potential took the relaxation's first steps, and DFT finished it. No distortion of lower symmetry was looked for, except any that an order of spins or orbitals brings, so the crystal may be unstable against one.", "The hull is built from a list of measured and predicted phases of these elements, in the same method. Most of those were relaxed by a learned potential and then loosely by DFT, which in a few left the potential's cell as it was.", "In our tests the cohesive energies of 22 transition metals missed by 0.4 eV per atom on average, and a compound carries its elements' errors in proportion.", "The states at the Fermi level are averaged over about 0.1 eV.", "A label such as Ga1 counts that element's sites, in the structure's order.", "The formation energy is relative to bcc Ba, fcc Cu, α-Ga and diamond Ge.", "Our list of phases has no other structure of this formula, so none was compared."], "structure": {"cell": {"a": 4.648, "c": 10.191}, "sites": [["Ba", "2g", 0, 0.5, 0.2437], ["Cu", "1a", 0, 0, 0], ["Ga", "1b", 0.5, 0.5, 0], ["Ga", "2g", 0, 0.5, 0.6256], ["Ge", "1c", 0.5, 0.5, 0.5], ["Ge", "1d", 0, 0, 0.5], ["Ge", "2g", 0, 0.5, 0.8783]], "relaxed_in": "r²SCAN", "before_relaxation": {"source": "a calculated one from the Alexandria database", "space_group": "P-4m2", "cell": {"a": 4.681, "c": 10.399}, "sites": [["Ba", "2g", 0, 0.5, 0.2436], ["Cu", "1a", 0, 0, 0], ["Ga", "1b", 0.5, 0.5, 0], ["Ga", "2g", 0, 0.5, 0.6276], ["Ge", "1c", 0.5, 0.5, 0.5], ["Ge", "1d", 0, 0, 0.5], ["Ge", "2g", 0, 0.5, 0.879]]}}, "values": {"formation_energy_eV_per_atom": -0.39, "energy_above_hull_meV_per_atom": 77, "cohesive_energy_eV_per_atom": 3.59, "band_gap_eV": 0.0, "states_at_fermi_level_per_eV_per_atom": 0.32, "unenhanced_sommerfeld_coefficient_mJ_per_K2_per_mol_of_atoms": 0.76, "density_g_per_cm3": 6.32, "volume_Å3_per_atom": 22.02, "magnetic_order": "none", "dimensions_of_bonding": 3, "is_polar": false, "nearest_neighbours_Å": {"Ga–Ge": 2.58, "Cu–Ge": 2.63, "Ba–Cu": 3.4}, "neighbours": {"Ba": "2 Cu at 3.40 Å, 6 Ga (2 at 3.40 and 4 at 3.55 Å) and 9 Ge (4 at 3.50, 4 at 3.51 and 1 at 3.72 Å)", "Cu": "4 Ge at 2.63 Å, 4 Ga at 3.29 Å and 4 Ba at 3.40 Å", "Ga1": "4 Ge at 2.63 Å, 4 Cu at 3.29 Å and 4 Ba at 3.40 Å", "Ga2": "5 Ge (1 at 2.58 and 4 at 2.65 Å) and 4 Ba at 3.55 Å", "Ge1 and Ge2": "4 Ga at 2.65 Å, 4 Ge at 3.29 Å and 4 Ba at 3.50 Å", "Ge3": "3 Ga (1 at 2.58 and 2 at 2.63 Å), 2 Cu at 2.63 Å and 5 Ba (4 at 3.51 and 1 at 3.72 Å)"}, "lowest_mixture_of_other_formulas": [{"formula": "BaGa2Ge2", "space_group": "Pnma", "share_of_atoms": 0.667, "formation_energy_eV_per_atom": -0.49, "structure_is_by_analogy": true}, {"formula": "BaGe2", "space_group": "Pnma", "share_of_atoms": 0.2, "formation_energy_eV_per_atom": -0.631, "structure_is_from": "the Materials Project"}, {"formula": "Cu3Ga", "space_group": "P6_3/mmc", "share_of_atoms": 0.133, "formation_energy_eV_per_atom": -0.105, "structure_is_from": "the Materials Project"}], "energy_above_that_mixture_meV_per_atom": 77}, "notes_on_the_results": {"notes": ["No moments survive from a start with parallel spins."]}, "run_times": {"relaxation_and_ground_state": ["The learned potential PET-MAD, first guess at the structure, which DFT may not use (10 atoms): 11 s on 4 vCPUs (AMD EPYC).", "r²SCAN single point, 4 runs (10 atoms): from 6 s (144 k-points, light settings) to 17 s (384 k-points) on 4 vCPUs (AMD EPYC), summing to 50 s.", "r²SCAN relaxation (10 atoms, 192 k-points, 6 steps): 16 s on 16 vCPUs (Intel Xeon).", "r²SCAN single point with band energies (10 atoms, 196 k-points, bands at 121 k-points): 46 s on 16 vCPUs (Intel Xeon).", "Together these used 21 vCPU-minutes."]}}